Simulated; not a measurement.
{"formula": "Ba4NiFe3O12", "space_group": "R-3m", "property": "magnetic ordering temperature, exchange couplings and magnons", "method": {"name": "r²SCAN linear response, with a classical Monte Carlo", "program": "The DFT code and UppASD 6.0.2"}, "notes": ["These values belong to the calculated collinear order, which may well not be the real one, and another order would have others.", "The spins are turned slightly, with all the electrons free to relax, and the energy is mapped on E = −Σ J e·e over pairs of unit vectors, so a positive J favours parallel spins.", "The response leaves out the U with which the crystal was relaxed.", "The model leaves out anisotropy, which can hold a collinear order against a small gain.", "The Curie–Weiss temperature is much rougher than an ordering temperature, and can have the wrong sign where couplings compete.", "A coupling's neighbours are the number of such pairs that an atom of its first site has, on average.", "An element's sites are numbered as they come in the structure.", "The remaining notes are on the crystal's structure and ground state.", "r²SCAN+U can choose the wrong magnetic order, or give one to a crystal that really has none."], "caution": "Some of these results are doubtful; see the notes after them.", "structure": {"cell": {"a": 5.666, "c": 27.812}, "sites": [["Ba", "6c", 0, 0, 0.2123], ["Ba", "6c", 0, 0, 0.372], ["Ni", "3a", 0, 0, 0], ["Fe", "3b", 0, 0, 0.5], ["Fe", "6c", 0, 0, 0.0904], ["O", "18h", 0.1473, 0.8527, 0.9574], ["O", "18h", 0.1653, 0.8347, 0.1263]], "relaxed_in": "r²SCAN+U (U = 2.4 eV on Ni and 2.5 eV on Fe)", "starting_structure": "a calculated one from the Open Quantum Materials Database"}, "values": {"curie_temperature_K": null, "mean_field_temperature_K": 427, "curie_weiss_temperature_K": 415, "model_keeps_the_order": false, "magnon_bandwidth_meV": null, "mean_spins_with_what_they_induce_μB": {"Fe1": 4.45, "Fe2": 3.71}, "chief_couplings": [{"pair": "Fe1–Fe2", "distance_Å": 3.9, "neighbours": 6, "J_meV": 29.7}, {"pair": "Fe2–Fe2", "distance_Å": 5.03, "neighbours": 1, "J_meV": 1.6}, {"pair": "Fe2–Fe2", "distance_Å": 5.36, "neighbours": 3, "J_meV": -9.5}, {"pair": "Fe2–Fe2", "distance_Å": 5.67, "neighbours": 6, "J_meV": -2.4}, {"pair": "Fe2–Fe2", "distance_Å": 7.8, "neighbours": 3, "J_meV": 8.4}, {"pair": "Fe1–Fe1", "distance_Å": 5.67, "neighbours": 6, "J_meV": -1.8}]}, "ground_state": {"method": "r²SCAN+U", "program": "dft", "energy_above_hull_meV_per_atom": 9, "magnetic_order": "ferromagnetic", "kind_of_order_is_decided_in_this_method": false}, "notes_on_the_results": {"notes": ["An oxide or a halide without a gap is often a false metal, whose couplings can be far from the real crystal's.", "In this calculation it is a metal. The moment on O2 (0.20 μB) counts as induced, and not as a spin. Induced moments are by Hirshfeld's partitioning.", "All of one atom's couplings add up to: Fe1 +164, Fe2 +70.1 meV. The model fades them out between 12 and 24 Å, and each sum is of the faded ones, though the chief couplings are given whole.", "Cooled in UppASD, the model ends in another collinear order, 0.44 meV per spin below this order. That gain is 0.9% of the cooled state's energy. In that state the Fe2–Fe2 pairs at 5.03 Å that are parallel in this order have a mean cosine of −1.00, and the Fe2–Fe2 pairs at 7.57 Å that are parallel in this order have a mean cosine of −1.00.", "In a classical Monte Carlo (UppASD) the cooled state orders at 201 K, against 427 K in mean field. Since that state isn't the collinear order that was calculated, only the mean-field figure, which is nearly the same for both, is given as a value. In one direction its order has next to no stiffness, since its layers or chains are hardly coupled or since couplings cancel, and a lone layer or chain of such spins never quite orders. So the Monte Carlo's figure is only an estimate: the temperature at which the order spreads across the finite sample that was simulated, or across one of its layers. Whether and where the real crystal orders would depend on its anisotropy and on quantum fluctuations, which are left out.", "The response is on a k-mesh of 392 points, with a smearing of 0.1 eV.", "A metal's distant couplings converge slowly. In our test on 142 metals of up to 16 atoms, by the force theorem, a k-mesh 1.5 times as fine, with the couplings faded out by 36 Å, changed the mean-field temperature by a median 1%. It changed those stiffnesses and magnon speeds that we would give as values by a median 3%, and one in ten by over 14%, and it reversed the order's stability against small turns in 9 of the metals.", "The remaining notes are on the crystal's structure and ground state.", "The magnetic order is undecided, since the lowest states are too close to rank with confidence.", "The Fe ions lie on a symmetry axis and, by a rough count from the net moment, may have their d level partly filled, and no run started from a Jahn–Teller distortion that alternates from ion to ion. So r²SCAN+U could have missed a gap that needs such a distortion, or an order of the orbitals or charges.", "The crystal comes out as a metal with its U, which suits insulators: a U favours moments, and an order of charges or orbitals that would open a gap can be missed."]}, "run_times": {"this_property": ["r²SCAN single point (20 atoms, 64 k-points, spin-polarised, light settings): 30 s on 4 vCPUs (AMD EPYC).", "r²SCAN single point with exchange couplings (20 atoms, 392 k-points, spin-polarised): 13 min on 8 vCPUs (Intel Xeon).", "UppASD, classical Heisenberg Monte Carlo temperature scan with the model's ground state (3 spins and 1,041 couplings per cell, supercells of some thousands of spins): 11 min on 2 vCPUs (AMD EPYC).", "Together these used 2.2 vCPU-hours."]}}